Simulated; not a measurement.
{"material": "amorphous Ge₃₇Sb₁₄Te₄₉", "nominal_atomic_percent": {"Ge": 37.0, "Sb": 14.0, "Te": 49.0}, "how_its_cells_were_made": "A learned potential (a NEP) cooled 6 melts of about 100 atoms (starting temperature 1200 K) at 0.7 to 2.1 K/ps, under 0.3 GPa, and another, PET-MAD, annealed them. VASP, in r²SCAN+rVV10 without spin, then relaxed each glass's atoms and volume at 0 K. The melts were cooled under a load, which was chosen to bring six trial glasses near their measured densities. So fast a quench leaves more disorder than a real glass has, and the composition may really crystallise or unmix.", "cells": 6, "density": {"method": "The volume that VASP's r²SCAN+rVV10 gave after the learned potential's quench.", "known_error": "It was about 4% under the measured density in 32 chalcogenide glasses and films.", "g_per_cm3": 5.61}, "thermal_conductivity": {"method": "Calculated by the harmonic theory of Allen and Feldman, in r²SCAN+rVV10 without spin, by our plane-wave PAW DFT code. That relaxed each cell's atoms again at its volume, to 0.003 eV/Å, and found its force constants by perturbation theory, at 300 eV and Γ. They were interpolated to 4×4×4 wavevectors. The long-ranged forces of the Born charges are left out in every cell, where the filled and empty levels at that k-point, which may be a defect's, lie within 0.5 eV, and the levels there are smeared by 0.05 eV. A mode's diffusivity sums its couplings to the others by the heat flux, and we gave that sum's delta function a Gaussian's standard deviation of 0.31 to 0.32 meV, which is four spacings of the lower half of the modes. The modes have Bose–Einstein statistics, and the structure is frozen at every temperature. Anharmonicity, the long free paths of sound waves, any electrons' heat and a film's interfaces are left out.", "known_error": "It usually reads low, and it failed its check on changes. For about 35 chalcogenide glasses and films at room temperature, it gave a median of about 0.75 of the measured value, and 0.6 to 1.15 for eight in ten. Most bulk selenides read about 0.7, as did Ge₂Sb₂Te₅, the best-measured film, while one laboratory's films and two Te-rich glasses mostly read high. It followed the changes among bulk Ge–Ga–Se glasses, but among like tellurides it did worse than assuming none. Other temperatures are unchecked, and many such glasses soften or crystallise below 600 K.", "numerical_tests": "In tests on about ten chalcogenide cells, another k-point moved the value at 300 K by up to 4%, and the recommended 500 eV by about 1% at most. Leaving out the Born charges' forces lowered it by 2 to 6%. VASP's force constants, with our own sum, gave 7% more in one cell. Twice the atoms moved GeSe₂'s by −1 ± 3%.", "at_300_k_w_per_m_k": 0.16, "its_standard_error_over_the_cells": 0.004, "by_cell_at_300_k_w_per_m_k": {"1": 0.165, "2": 0.158, "3": 0.165, "4": 0.171, "5": 0.157, "6": 0.142}, "thermal_diffusivity_at_300_k_mm2_per_s": 0.125, "by_temperature_w_per_m_k": {"100 K": 0.149, "150 K": 0.155, "200 K": 0.158, "250 K": 0.159, "300 K": 0.16, "400 K": 0.16, "500 K": 0.161, "600 K": 0.161}}, "minimum_thermal_conductivity": {"method": "Cahill and Pohl's formula, for comparison, with the speeds of sound from Voigt's averages of VASP's r²SCAN+rVV10 elastic constants. For those a learned potential proposed how the ions follow a strain.", "known_error": "It reads high. For about 35 chalcogenides, the value at 300 K was a median 1.3 times the measured one, and 1.1 to 2.1 for eight in ten. Such cells' Young's moduli average about 14% under the measured ones, so the speeds are probably a little low.", "longitudinal_and_transverse_speeds_km_per_s": [2.5, 1.35], "at_300_k_w_per_m_k": 0.29, "at_high_temperature_w_per_m_k": 0.29}, "thermodynamics": {"method": "Our harmonic sums over the same r²SCAN+rVV10 modes of our DFT code, at constant volume.", "known_error": "They weren't checked against measurements. They leave out anharmonicity, expansion, the glass transition and the configurational entropy.", "heat_capacity_j_per_g_k": {"100 K": 0.186, "150 K": 0.209, "200 K": 0.219, "250 K": 0.225, "300 K": 0.227, "400 K": 0.23, "500 K": 0.232, "600 K": 0.233}, "vibrational_entropy_at_300_k_j_per_k_and_mole_of_atoms": 46.3, "zero_point_energy_mev_per_atom": 20.4}, "vibrations": {"method": "Our sums over the same harmonic r²SCAN+rVV10 modes and Allen–Feldman diffusivities of our DFT code, with the cells pooled. A participation ratio is 1 where all atoms share a mode's energy equally.", "known_error": "They weren't checked against measurements. In four cells of various glasses, VASP's wavenumbers agreed within about 5 cm⁻¹ (root mean square). So small a cell describes the lowest band poorly, and overstates a localised mode's participation ratio.", "columns": ["per cent of the modes", "their mean diffusivity in mm²/s", "per cent of the conductivity at 300 K", "their mean participation ratio at Γ"], "by_wavenumber_per_cm": {"0 to 20": [2.3, 0.561, 10.6, 0.38], "20 to 40": [10.1, 0.295, 24.6, 0.45], "40 to 60": [14.8, 0.207, 25.2, 0.48], "60 to 80": [15.5, 0.156, 19.7, 0.48], "80 to 100": [9.7, 0.097, 7.7, 0.34], "100 to 120": [6.1, 0.057, 2.8, 0.2], "120 to 140": [7.4, 0.049, 2.9, 0.22], "140 to 160": [9.8, 0.042, 3.2, 0.23], "160 to 180": [8.9, 0.032, 2.2, 0.17], "180 to 200": [4.9, 0.013, 0.5, 0.08], "200 to 220": [5.0, 0.012, 0.4, 0.07], "220 to 240": [3.0, 0.005, 0.1, 0.05], "240 to 260": [1.6, 0.002, 0.0, 0.04], "260 to 280": [0.8, 0.001, 0.0, 0.04], "280 to 300": [0.1, 0.0, 0.0, 0.02]}}, "notes_on_the_results": {"remarks": ["3 of the 6 melts showed Bragg peaks at first, and ended amorphous only when cooled again, faster."]}, "run_times": ["r²SCAN+rVV10 relaxation, perturbation theory and Allen–Feldman sums in our DFT code, 6 runs (100 atoms): 965 to 2,920 s each on 16 vCPUs (AMD EPYC)."]}